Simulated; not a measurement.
{"formula": "NaFePO4", "space_group": "Pnma", "property": "infrared spectrum", "method": {"name": "r²SCAN+U (U = 2.5 eV on Fe), from the harmonic vibrations at Γ and the Born charges, with those charges from Berry phases, and with the electronic permittivity in HSE06", "program": "dft", "known_error": "In our tests of r²SCAN on 200 measured infrared and Raman lines of 41 crystals, half of the frequencies were within 1.6% and nine in ten within 7%, soft ones worst, but no intensity was compared with a measurement; none of those tests was on a magnet."}, "notes": ["In our tests HSE06's electronic permittivity was 5% below the measured one in MnO, and 7 to 25% below PBEsol+U's in four oxides.", "By symmetry, the optical modes are 11Ag + 7B1g + 11B2g + 7B3g, seen in Raman spectra alone; 13B1u + 9B2u + 13B3u, seen in infrared spectra alone; and 10Au, seen in neither.", "Only a few kinds of bond are examined in naming a mode's motion, so it may also stretch others.", "The lines are at their harmonic, transverse frequencies. Stability away from Γ wasn't calculated. Intensities are areas, averaged over directions and for a mole of the formula as it's written. A relative one has the largest as 100, and is null where symmetry forbids the line. Brackets give the direction of the field that is absorbed. Only the main shares of the kinetic energy are given.", "The remaining notes are on the crystal's structure and ground state.", "In our tests on oxides, the gap in r²SCAN with a U missed measured ones by 0.5 eV on average, and was about as often too wide as too narrow.", "r²SCAN+U can choose the wrong magnetic order, or give one to a crystal that really has none."], "caution": "Some of these results are doubtful; see the notes after them.", "structure": {"cell": {"a": 9.005, "b": 6.854, "c": 5.034}, "sites": [["Na", "4c", 0.1499, 0.25, 0.4707], ["Fe", "4a", 0, 0, 0], ["P", "4c", 0.3245, 0.25, 0.9664], ["O", "4c", 0.1519, 0.25, 0.9557], ["O", "4c", 0.3838, 0.25, 0.2543], ["O", "8d", 0.1204, 0.5673, 0.3203]], "relaxed_in": "r²SCAN+U (U = 2.5 eV on Fe)", "starting_structure": "a measured one from the Crystallography Open Database"}, "values": {"infrared_active_lines": 35, "strongest_line_cm-1": 1034, "its_intensity_km_per_mol": 942, "total_intensity_km_per_mol": 4344, "highest_polar_longitudinal_frequency_cm-1": 1150, "lines": [{"frequency_cm-1": 85, "symmetry": "B3u (∥ a)", "relative_intensity": 3, "raman_active": false, "kinetic_energy": "O 58%, Fe 19%"}, {"frequency_cm-1": 86, "symmetry": "B2u (∥ b)", "relative_intensity": 4, "raman_active": false, "kinetic_energy": "Fe 87%", "motion": "stretches Fe–O"}, {"frequency_cm-1": 87, "symmetry": "Au", "relative_intensity": null, "raman_active": false, "kinetic_energy": "Fe 95%", "motion": "stretches Fe–O"}, {"frequency_cm-1": 98, "symmetry": "B3g", "relative_intensity": null, "raman_active": true, "kinetic_energy": "O 48%, Na 32%, P 20%", "motion": "shifts PO₄ groups"}, {"frequency_cm-1": 104, "symmetry": "Au", "relative_intensity": null, "raman_active": false, "kinetic_energy": "Fe 39%, O 31%, Na 26%"}, {"frequency_cm-1": 109, "symmetry": "B1g", "relative_intensity": null, "raman_active": true, "kinetic_energy": "Na 42%, O 40%, P 18%"}, {"frequency_cm-1": 113, "symmetry": "B1u (∥ c)", "relative_intensity": 5, "raman_active": false, "kinetic_energy": "Na 38%, Fe 31%, O 29%"}, {"frequency_cm-1": 119, "symmetry": "Au", "relative_intensity": null, "raman_active": false, "kinetic_energy": "O 54%, Fe 24%, Na 20%"}, {"frequency_cm-1": 137, "symmetry": "B3u (∥ a)", "relative_intensity": 7, "raman_active": false, "kinetic_energy": "Fe 67%, O 16%"}, {"frequency_cm-1": 137, "symmetry": "Ag", "relative_intensity": null, "raman_active": true, "kinetic_energy": "O 56%, P 22%, Na 22%", "motion": "shifts PO₄ groups"}, {"frequency_cm-1": 150, "symmetry": "Ag", "relative_intensity": null, "raman_active": true, "kinetic_energy": "Na 79%, O 18%"}, {"frequency_cm-1": 152, "symmetry": "B1u (∥ c)", "relative_intensity": 0, "raman_active": false, "kinetic_energy": "O 55%, Fe 32%"}, {"frequency_cm-1": 154, "symmetry": "B2g", "relative_intensity": null, "raman_active": true, "kinetic_energy": "O 72%, Na 27%", "motion": "turns PO₄ groups"}, {"frequency_cm-1": 156, "symmetry": "B2u (∥ b)", "relative_intensity": 0, "raman_active": false, "kinetic_energy": "Fe 46%, O 28%, Na 26%"}, {"frequency_cm-1": 158, "symmetry": "Au", "relative_intensity": null, "raman_active": false, "kinetic_energy": "Fe 45%, O 37%, P 17%"}, {"frequency_cm-1": 176, "symmetry": "B3u (∥ a)", "relative_intensity": 8, "raman_active": false, "kinetic_energy": "Na 67%"}, {"frequency_cm-1": 179, "symmetry": "B2g", "relative_intensity": null, "raman_active": true, "kinetic_energy": "Na 45%, O 37%, P 18%"}, {"frequency_cm-1": 180, "symmetry": "B2u (∥ b)", "relative_intensity": 6, "raman_active": false, "kinetic_energy": "Fe 59%, O 36%"}, {"frequency_cm-1": 181, "symmetry": "Ag", "relative_intensity": null, "raman_active": true, "kinetic_energy": "Na 46%, O 42%"}, {"frequency_cm-1": 187, "symmetry": "B2g", "relative_intensity": null, "raman_active": true, "kinetic_energy": "Na 79%, O 20%"}, {"frequency_cm-1": 190, "symmetry": "Au", "relative_intensity": null, "raman_active": false, "kinetic_energy": "O 51%, Fe 45%"}, {"frequency_cm-1": 192, "symmetry": "B1g", "relative_intensity": null, "raman_active": true, "kinetic_energy": "O 94%", "motion": "turns PO₄ groups"}, {"frequency_cm-1": 195, "symmetry": "B1u (∥ c)", "relative_intensity": 0, "raman_active": false, "kinetic_energy": "Fe 77%"}, {"frequency_cm-1": 202, "symmetry": "B2u (∥ b)", "relative_intensity": 0, "raman_active": false, "kinetic_energy": "O 68%, Fe 28%", "motion": "turns PO₄ groups"}, {"frequency_cm-1": 205, "symmetry": "B1u (∥ c)", "relative_intensity": 11, "raman_active": false, "kinetic_energy": "O 51%, Fe 26%"}, {"frequency_cm-1": 205, "symmetry": "B3u (∥ a)", "relative_intensity": 0, "raman_active": false, "kinetic_energy": "Na 75%, Fe 20%"}, {"frequency_cm-1": 214, "symmetry": "B3g", "relative_intensity": null, "raman_active": true, "kinetic_energy": "O 95%", "motion": "turns PO₄ groups"}, {"frequency_cm-1": 220, "symmetry": "B1u (∥ c)", "relative_intensity": 0, "raman_active": false, "kinetic_energy": "Na 55%, O 24%, Fe 19%"}, {"frequency_cm-1": 222, "symmetry": "B2g", "relative_intensity": null, "raman_active": true, "kinetic_energy": "O 49%, Na 37%"}, {"frequency_cm-1": 228, "symmetry": "B3g", "relative_intensity": null, "raman_active": true, "kinetic_energy": "Na 49%, O 41%"}, {"frequency_cm-1": 232, "symmetry": "B3u (∥ a)", "relative_intensity": 2, "raman_active": false, "kinetic_energy": "Fe 86%"}, {"frequency_cm-1": 232, "symmetry": "B1u (∥ c)", "relative_intensity": 5, "raman_active": false, "kinetic_energy": "Na 59%, Fe 20%, O 16%"}, {"frequency_cm-1": 236, "symmetry": "Ag", "relative_intensity": null, "raman_active": true, "kinetic_energy": "O 74%, Na 19%", "motion": "turns PO₄ groups"}, {"frequency_cm-1": 242, "symmetry": "B2u (∥ b)", "relative_intensity": 15, "raman_active": false, "kinetic_energy": "Na 57%, O 27%"}, {"frequency_cm-1": 249, "symmetry": "B3u (∥ a)", "relative_intensity": 5, "raman_active": false, "kinetic_energy": "O 77%", "motion": "turns PO₄ groups"}, {"frequency_cm-1": 262, "symmetry": "Ag", "relative_intensity": null, "raman_active": true, "kinetic_energy": "O 52%, Na 33%"}, {"frequency_cm-1": 266, "symmetry": "B1g", "relative_intensity": null, "raman_active": true, "kinetic_energy": "Na 46%, O 39%"}, {"frequency_cm-1": 266, "symmetry": "Au", "relative_intensity": null, "raman_active": false, "kinetic_energy": "Na 50%, O 34%"}, {"frequency_cm-1": 283, "symmetry": "B2g", "relative_intensity": null, "raman_active": true, "kinetic_energy": "O 59%, P 32%", "motion": "shifts PO₄ groups"}, {"frequency_cm-1": 294, "symmetry": "B3g", "relative_intensity": null, "raman_active": true, "kinetic_energy": "O 83%, Na 16%", "motion": "turns PO₄ groups"}, {"frequency_cm-1": 329, "symmetry": "Au", "relative_intensity": null, "raman_active": false, "kinetic_energy": "O 63%, Fe 35%", "motion": "stretches Fe–O"}, {"frequency_cm-1": 331, "symmetry": "B3u (∥ a)", "relative_intensity": 10, "raman_active": false, "kinetic_energy": "O 45%, Fe 42%"}, {"frequency_cm-1": 335, "symmetry": "B1g", "relative_intensity": null, "raman_active": true, "kinetic_energy": "O 90%", "motion": "turns PO₄ groups"}, {"frequency_cm-1": 341, "symmetry": "B1u (∥ c)", "relative_intensity": 12, "raman_active": false, "kinetic_energy": "Fe 49%, O 40%"}, {"frequency_cm-1": 346, "symmetry": "B2u (∥ b)", "relative_intensity": 7, "raman_active": false, "kinetic_energy": "O 68%, Fe 31%", "motion": "turns PO₄ groups"}, {"frequency_cm-1": 420, "symmetry": "B2u (∥ b)", "relative_intensity": 0, "raman_active": false, "kinetic_energy": "O 98%", "motion": "bends PO₄ groups"}, {"frequency_cm-1": 431, "symmetry": "Au", "relative_intensity": null, "raman_active": false, "kinetic_energy": "O 95%", "motion": "bends PO₄ groups"}, {"frequency_cm-1": 432, "symmetry": "Ag", "relative_intensity": null, "raman_active": true, "kinetic_energy": "O 97%", "motion": "bends PO₄ groups"}, {"frequency_cm-1": 434, "symmetry": "B1g", "relative_intensity": null, "raman_active": true, "kinetic_energy": "O 98%", "motion": "bends PO₄ groups"}, {"frequency_cm-1": 441, "symmetry": "B3g", "relative_intensity": null, "raman_active": true, "kinetic_energy": "O 100%", "motion": "bends PO₄ groups"}, {"frequency_cm-1": 459, "symmetry": "B2g", "relative_intensity": null, "raman_active": true, "kinetic_energy": "O 98%", "motion": "bends PO₄ groups"}, {"frequency_cm-1": 461, "symmetry": "B1u (∥ c)", "relative_intensity": 4, "raman_active": false, "kinetic_energy": "O 86%", "motion": "bends PO₄ groups"}, {"frequency_cm-1": 462, "symmetry": "B3u (∥ a)", "relative_intensity": 3, "raman_active": false, "kinetic_energy": "O 87%", "motion": "bends PO₄ groups"}, {"frequency_cm-1": 544, "symmetry": "B3u (∥ a)", "relative_intensity": 6, "raman_active": false, "kinetic_energy": "O 69%, P 29%", "motion": "bends PO₄ groups"}, {"frequency_cm-1": 545, "symmetry": "Ag", "relative_intensity": null, "raman_active": true, "kinetic_energy": "O 73%, P 26%", "motion": "bends PO₄ groups"}, {"frequency_cm-1": 546, "symmetry": "B1u (∥ c)", "relative_intensity": 9, "raman_active": false, "kinetic_energy": "O 70%, P 29%", "motion": "bends PO₄ groups"}, {"frequency_cm-1": 554, "symmetry": "B2g", "relative_intensity": null, "raman_active": true, "kinetic_energy": "O 78%, P 21%", "motion": "bends PO₄ groups"}, {"frequency_cm-1": 558, "symmetry": "B2g", "relative_intensity": null, "raman_active": true, "kinetic_energy": "O 75%, P 24%", "motion": "bends PO₄ groups"}, {"frequency_cm-1": 559, "symmetry": "Ag", "relative_intensity": null, "raman_active": true, "kinetic_energy": "O 73%, P 27%", "motion": "bends PO₄ groups"}, {"frequency_cm-1": 564, "symmetry": "B3u (∥ a)", "relative_intensity": 3, "raman_active": false, "kinetic_energy": "O 73%, P 25%", "motion": "bends PO₄ groups"}, {"frequency_cm-1": 575, "symmetry": "B1u (∥ c)", "relative_intensity": 5, "raman_active": false, "kinetic_energy": "O 76%, P 21%", "motion": "bends PO₄ groups"}, {"frequency_cm-1": 604, "symmetry": "B3g", "relative_intensity": null, "raman_active": true, "kinetic_energy": "O 71%, P 28%", "motion": "bends PO₄ groups"}, {"frequency_cm-1": 613, "symmetry": "B2u (∥ b)", "relative_intensity": 17, "raman_active": false, "kinetic_energy": "O 66%, P 29%", "motion": "bends PO₄ groups"}, {"frequency_cm-1": 616, "symmetry": "B1g", "relative_intensity": null, "raman_active": true, "kinetic_energy": "O 79%, P 20%", "motion": "bends PO₄ groups"}, {"frequency_cm-1": 631, "symmetry": "Au", "relative_intensity": null, "raman_active": false, "kinetic_energy": "O 72%, P 23%", "motion": "bends PO₄ groups"}, {"frequency_cm-1": 941, "symmetry": "B2g", "relative_intensity": null, "raman_active": true, "kinetic_energy": "O 92%", "motion": "stretches P–O"}, {"frequency_cm-1": 943, "symmetry": "B1u (∥ c)", "relative_intensity": 13, "raman_active": false, "kinetic_energy": "O 87%", "motion": "stretches P–O"}, {"frequency_cm-1": 943, "symmetry": "B3u (∥ a)", "relative_intensity": 15, "raman_active": false, "kinetic_energy": "O 89%", "motion": "stretches P–O"}, {"frequency_cm-1": 948, "symmetry": "Ag", "relative_intensity": null, "raman_active": true, "kinetic_energy": "O 83%, P 17%", "motion": "stretches P–O"}, {"frequency_cm-1": 979, "symmetry": "Ag", "relative_intensity": null, "raman_active": true, "kinetic_energy": "O 61%, P 38%", "motion": "stretches P–O antisymmetrically"}, {"frequency_cm-1": 989, "symmetry": "B3u (∥ a)", "relative_intensity": 80, "raman_active": false, "kinetic_energy": "O 57%, P 42%", "motion": "stretches P–O antisymmetrically"}, {"frequency_cm-1": 1005, "symmetry": "B1u (∥ c)", "relative_intensity": 1, "raman_active": false, "kinetic_energy": "O 60%, P 39%", "motion": "stretches P–O antisymmetrically"}, {"frequency_cm-1": 1016, "symmetry": "Ag", "relative_intensity": null, "raman_active": true, "kinetic_energy": "O 69%, P 31%", "motion": "stretches P–O antisymmetrically"}, {"frequency_cm-1": 1020, "symmetry": "B2g", "relative_intensity": null, "raman_active": true, "kinetic_energy": "O 60%, P 40%", "motion": "stretches P–O antisymmetrically"}, {"frequency_cm-1": 1034, "symmetry": "B1u (∥ c)", "relative_intensity": 100, "raman_active": false, "kinetic_energy": "O 66%, P 34%", "motion": "stretches P–O antisymmetrically"}, {"frequency_cm-1": 1038, "symmetry": "B2u (∥ b)", "relative_intensity": 85, "raman_active": false, "kinetic_energy": "O 63%, P 37%", "motion": "stretches P–O antisymmetrically"}, {"frequency_cm-1": 1053, "symmetry": "Au", "relative_intensity": null, "raman_active": false, "kinetic_energy": "O 60%, P 40%", "motion": "stretches P–O antisymmetrically"}, {"frequency_cm-1": 1054, "symmetry": "B3u (∥ a)", "relative_intensity": 16, "raman_active": false, "kinetic_energy": "O 65%, P 35%", "motion": "stretches P–O antisymmetrically"}, {"frequency_cm-1": 1069, "symmetry": "B3g", "relative_intensity": null, "raman_active": true, "kinetic_energy": "O 62%, P 38%", "motion": "stretches P–O antisymmetrically"}, {"frequency_cm-1": 1092, "symmetry": "B1g", "relative_intensity": null, "raman_active": true, "kinetic_energy": "O 59%, P 41%", "motion": "stretches P–O antisymmetrically"}, {"frequency_cm-1": 1120, "symmetry": "B2g", "relative_intensity": null, "raman_active": true, "kinetic_energy": "O 60%, P 40%", "motion": "stretches P–O antisymmetrically"}]}, "ground_state": {"method": "r²SCAN+U", "program": "dft", "energy_above_hull_meV_per_atom": 0, "magnetic_order": "antiferromagnetic"}, "notes_on_the_results": {"notes": ["The second strongest line, at 1038 cm⁻¹, is 85% as strong as the strongest, so a small error could make them change places.", "The Born charges, as means over directions and each element's atoms, are 1.10 for Na, 2.41 for Fe, 3.59 for P and −1.77 for O. A line's dipole needn't follow from the mean Born charges, since their principal values run from −2.79 to −1.18 for O.", "The remaining notes are on the crystal's structure and ground state.", "The lowest calculated mixture of competing phases rests on the fitted energy of Fe, with which that metal's compounds are usually off by 0.1 eV for each of its atoms, and seldom by over 0.3. Alloys and other metal-rich compounds of Fe are left out in r²SCAN+U, and one of them might lower the mixture."]}, "run_times": {"this_property": ["r²SCAN+U finite-difference Γ-point phonons with their ground state (28 atoms, 36 k-points, spin-polarised): 14 min on 16 vCPUs (AMD EPYC).", "r²SCAN+U single point with Berry-phase polarisation, 26 runs (28 atoms, 60 k-points, spin-polarised): 18 to 42 s each on 16 vCPUs (AMD EPYC), summing to 14 min.", "HSE06 single point (28 atoms, 12 k-points, spin-polarised): 3.6 min on 16 vCPUs (AMD EPYC).", "HSE06 DFPT permittivity and Born charges with their ground state (28 atoms, 12 k-points, further k-points of its own for the field's response, spin-polarised): 4.4 min on 32 vCPUs (AMD EPYC).", "Together these used 11 vCPU-hours."]}}